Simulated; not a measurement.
{"formula": "BaZn2O3", "space_group": "Immm", "property": "point defect", "of": {"defect": "Ba on Zn's site"}, "method": {"name": "r²SCAN supercell at one k-point, searched from several starting structures in PBEsol, relaxed in VASP, given its energies by single points in our DFT code, corrected for its size, and set against HSE06's band edges", "program": "VASP 6.6.1 for the supercells' structures, with our DFT code for their energies, our DFT code for the band edges and the permittivity, and pydefect 0.10.1 for the correction", "known_error": "This sort of defect wasn't checked systematically, but donors' levels deeper than 0.1 eV were 0.4 eV from measured ones on average, and anion vacancies' 0.6 eV; formation energies were 0.5 eV off for Schottky and Frenkel pairs, nearly all in halides, and a like calculation of neutral oxygen vacancies was 0.8 eV off. All those tests but the oxygen vacancies' had VASP's energies for the supercells, and not our DFT code's. The cells weren't relaxed again in our DFT code, which would usually change the energies only slightly."}, "notes": ["Charges from +2 to −2 were calculated, in a supercell of 54 atoms whose images lie 9.9 Å apart. There, at one mean-value k-point, away from Γ, VASP relaxed 17 defect structures with PBEsol, and then, with r²SCAN, the best at each charge that the defect held. A relaxation stops, often at its first step in the second functional, once it is predicted to gain under 4 meV more in the first or 8 meV in the second, and that gain is counted. One that runs out of steps may have up to 50 meV left. The size correction (after Kumagai and Oba) uses a static permittivity of 16 to 39 by axis.", "An electron that might trap itself beside it wasn't sought. Only the nearest neighbours are listed, so longer bonds may be left out. HSE06 often makes so wide a gap too narrow, by a few tenths of an eV or, in the widest, by over 2 eV, so levels may lie further from one edge or both than is given, and one just inside the true gap may be missed. The edges' error also passes into the formation energies of charged states, and of those with a shallow or localised carrier.", "The remaining notes are on the crystal's structure and ground state.", "The gap of an oxide of Zn, Cd, In or tetravalent Sn in r²SCAN is often half the real one."], "caution": "Some of these results are doubtful; see the notes after them.", "structure": {"cell": {"a": 3.531, "b": 4.31, "c": 10.47}, "sites": [["Ba", "2a", 0, 0, 0], ["Zn", "4i", 0, 0, 0.3111], ["O", "2c", 0.5, 0.5, 0], ["O", "4j", 0.5, 0, 0.2146]], "relaxed_in": "r²SCAN", "starting_structure": "a calculated one from the Alexandria database"}, "values": {"host_band_gap_eV": 3.15, "stable_charges": [0], "further_charges_may_be_stable": true, "transition_levels": [], "formation_energy_with_fermi_level_at_valence_band_top_eV": {"0": 2.89}, "formation_energy_with_fermi_level_in_mid_gap_eV": 2.89, "growth_for_these_energies": {"favours_the_defect": "most", "chemical_potentials_from_elements_at_0_K_eV": {"Ba": -4.68, "Zn": -2.17}, "in_equilibrium_with": ["the phases into which the crystal would decompose, in its place", "solid ZnO from the Materials Project", "solid BaZnO₂ from the Materials Project"]}}, "ground_state": {"method": "r²SCAN", "program": "our DFT code", "energy_above_hull_meV_per_atom": 23, "magnetic_order": "none"}, "notes_on_the_results": {"notes": ["Aligned by the mean electrostatic potential, HSE06's valence-band top lies 0.84 eV below r²SCAN's, and its conduction-band bottom 0.24 eV above r²SCAN's, whose gap is 2.07 eV with the supercell's settings. Unless it is said below, a deep level stays put while those edges move, so its depth changes by that edge's shift.", "The formation energies and levels are from single points in our DFT code with r²SCAN, at the same k-point, on the structures that VASP relaxed: the perfect cell's and the defect's at charges of +2 and 0, and also as the trapped hole distorts it. The elements' energies are our DFT code's too, as the chemical potentials are. The structures, the spins, the orbitals that decide which states count and the relaxation that follows a capture are VASP's. So are r²SCAN's own gap and band edges above.", "At a charge of 0, it has 5 O at 2.29 to 2.48 Å, where Zn had 5 O at 1.98 to 2.17 Å. At a charge of +1 the defect has the localised hole. 26% of its orbital is on one Zn, with 46% in all on three O nearby. The Zn's 5 bonds to O, of 1.84 to 2.24 Å, change by between −0.21 and +0.02 Å.", "These energies put the crystal 23 meV per atom above its competing phases of other formulas, which is within the functional's error, so it is taken as level with them, which narrows the chemical potentials' range or fixes them.", "The following capture's numbers are only for information, and aren't settled, since the energy of one of its two charges isn't. At a charge of +1 the defect can capture an electron from the conduction-band bottom, which frees 2.83 eV. The atoms then move, by 2.0 amu^½ Å in mass-weighted distance, and give 0.77 eV to phonons, so the emission peaks at 2.06 eV. Of that relaxation, 0.33 eV is the correction for the cell's size, mostly for the ions' polarisation beyond it. The motion and its forces are only those within the cell. By the forces that set off that motion, the phonons' mean energy is 52 meV, and so the Huang–Rhys factor is 15. That makes the band 0.47 eV wide at half its height in the cold, and 0.54 eV at 300 K. The two states' parabolas cross 1.4 eV up, which is the classical barrier to capture without light. Any error in HSE06's gap passes into these energies.", "At a charge of +1 no opposite charge draws the hole, and the perfect crystal may trap one about as deeply, as it did in about half of our other such cases. So that charge's energy and levels aren't settled. Whether a charge more positive than 0 is stable isn't known, since that turns on an energy that this method can't give.", "These numbers aren't settled, and are only for information. With the Fermi level at the valence-band top, the formation energy came out at 3.93 eV at a charge of +2 and 2.57 eV at +1. A localised carrier's energy is from an orbital of the distorted cell without it, and moves with its band edge from r²SCAN to HSE06. Counted from the valence-band top, the runs put the level (+1/0) at 0.32 eV.", "O₂ is taken as no richer than at 1000 K and 1 bar, and all else is at 0 K. The supercell's shape and volume were held, and the strain around this Ba reaches its images, so the formation energies may be too high or too low."]}, "run_times": {"this_property": ["Our DFT code, r²SCAN single point, 5 runs: from 3 s (6 atoms, 128 k-points) to 27 s (54 atoms, 1 k-point) on 4 vCPUs, summing to 1.7 min.", "Our DFT code, HSE06 single point (6 atoms, 128 k-points): 16 s on 16 vCPUs (AMD EPYC).", "Our DFT code, r²SCAN single point with band energies, 2 runs (6 atoms, 243 k-points): 7 s (bands at 4 k-points) and 10 s (bands at 19 k-points) on 4 vCPUs (Intel Xeon).", "Our DFT code, r²SCAN DFPT Γ-point phonons, permittivity and Born charges with their ground state (6 atoms, 200 k-points, further k-points of its own for the field's response): 15 s on 16 vCPUs (AMD EPYC).", "pydefect, finite-size charge corrections, 20 runs: 2 to 3 s each on 4 vCPUs (AMD EPYC), summing to 46 s.", "Its runs, timed or not, include those on the perfect crystal, and any on an element, but not those behind its hull of competing phases."]}}